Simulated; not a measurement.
{"formula": "SrFeF5", "space_group": "P2_1/c", "property": "altermagnetism and spin splitting", "method": {"name": "r²SCAN+U (U = 2.5 eV on Fe)", "program": "dft", "known_error": "Its classing of a given order agreed with a second analysis for all 137 antiferromagnets in our tests, so it is as sure as the calculated order and structure."}, "notes": ["These values belong to the calculated collinear order, which may well not be the real one, and another order would have others.", "The remaining notes are on the crystal's structure and ground state.", "In our tests on five chlorides and bromides, the gap in r²SCAN with a U was up to 1.5 eV too narrow. We have tested no fluoride, whose gap may be several eV too narrow.", "r²SCAN+U can choose the wrong magnetic order, or give one to a crystal that really has none."], "values": {"is_altermagnet": false, "largest_spin_moment_within_a_sphere_μB": 4.06, "best_other_order_less_best_altermagnet_meV_per_magnetic_atom": -14}, "structure": {"cell": {"a": 7.048, "b": 7.271, "c": 14.697, "beta": 95.29}, "sites": [["Sr", "4e", 0.0003, 0.1526, 0.1381], ["Sr", "4e", 0.3095, 0.1555, 0.4134], ["Fe", "4e", 0.1893, 0.6829, 0.1247], ["Fe", "4e", 0.4933, 0.6186, 0.3384], ["F", "4e", 0.0036, 0.0117, 0.6081], ["F", "4e", 0.0288, 0.6912, 0.7062], ["F", "4e", 0.0412, 0.6755, 0.5338], ["F", "4e", 0.304, 0.0029, 0.9048], ["F", "4e", 0.3133, 0.1614, 0.2432], ["F", "4e", 0.3167, 0.197, 0.0685], ["F", "4e", 0.3167, 0.5526, 0.2291], ["F", "4e", 0.3428, 0.6687, 0.8499], ["F", "4e", 0.3493, 0.5782, 0.0405], ["F", "4e", 0.3927, 0.6348, 0.6464]], "relaxed_in": "r²SCAN+U (U = 2.5 eV on Fe)", "starting_structure": "a measured one from the Crystallography Open Database"}, "ground_state": {"method": "r²SCAN+U", "program": "dft", "energy_above_hull_meV_per_atom": 0, "magnetic_order": "antiferromagnetic"}, "notes_on_the_results": {"notes": ["In the calculated order, spins are opposed in all of the Fe1–Fe2 pairs at 3.66 Å and in all at 3.89 Å. An element's sites are numbered as they come in the structure. The real crystal's pattern can be another.", "It isn't an altermagnet, since an inversion takes one spin's atoms to the other's, which makes the two spins' bands the same at every k-point. Of the orders that were searched, the best altermagnet lies 14 meV per Fe higher. That compares the best order of each sort on the structure and k-points of the search's rougher runs, and so leaves out what each gains by relaxing."]}}